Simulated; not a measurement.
{"formula": "CePdAl3", "space_group": "I4mm", "property": "phonon-limited electrical resistivity", "method": {"name": "An attempt at harmonic phonons and their coupling to the electrons by linear response in r²SCAN, without spin–orbit coupling, and then at the Boltzmann equation, whose result our own script scales to the converged plasma energy", "program": "dft", "known_error": "In our tests it gave 0.35 to 1.6 times the measured resistivities of 37 compounds, and typically 0.85 times, but no crystal in those tests has f electrons among its bands."}, "notes": ["The remaining notes are on the crystal's structure and ground state.", "r²SCAN leaves the 4f electron of trivalent Ce at the Fermi level, which can make an insulator a metal. A partly filled 4f shell has several states in r²SCAN, and a calculation can end in one that is up to 0.1 eV per atom above the lowest.", "r²SCAN can give a metal moments that are too large, or that the real one lacks, and can choose the wrong order."], "caution": "Some of these results are doubtful; see the notes after them.", "structure": {"cell": {"a": 4.311, "c": 10.708}, "sites": [["Ce", "2a", 0, 0, 0], ["Pd", "2a", 0, 0, 0.3574], ["Al", "2a", 0, 0, 0.5865], ["Al", "4b", 0, 0.5, 0.2415]], "relaxed_in": "r²SCAN", "starting_structure": "a calculated one from the Open Quantum Materials Database"}, "values": {"resistivity_300K_microohm_cm": null}, "ground_state": {"method": "r²SCAN", "program": "dft", "energy_above_hull_meV_per_atom": 0, "magnetic_order": "antiferromagnetic", "kind_of_order_is_decided_in_this_method": false}, "notes_on_the_results": {"notes": ["No value is given. The ground state has moments, which a run in PBEsol didn't keep, and this calculation is of the crystal without them.", "The run's numbers follow all the same. They may be far off.", "The DFT code relaxed the crystal again in r²SCAN, where its volume is 2.1% smaller. Linear response gave its harmonic phonons and their coupling to the electrons, on a mesh that stands for a supercell 12 Å wide. The electrons' smearing of 0.4 eV, with which the phonons were calculated, can hide a weak charge-density wave. For the sums over the Fermi surface, the phonons and their coupling were interpolated onto a much denser mesh.", "By the Boltzmann equation, phonons give a perfect crystal 37.3 μΩ cm at 300 K, as the inverse of its mean conductivity. It is 37.1 in the plane of a and b, and 37.5 along c.", "Carriers, in r²SCAN: a plasma energy of 2.12 eV, 0.82 states per eV per atom at the Fermi level, and a root mean square speed of 0.20 × 10⁶ m/s. The plasma energy is a root mean square over directions. It is 2.22 in the plane of a and b, and 1.90 along c.", "Scattering: λ = 0.15, and λ_tr = 0.16 with each collision counted by how much it turns the current. Half of λ_tr comes from phonons under 13.4 meV. The lifetime, by Drude's formula, is 29.2 fs.", "In μΩ cm, the resistivity is 1207 λ_tr over the square of the plasma energy in eV, times 0.95 for how fully 300 K excites the phonons, and times 0.91 for the rest: the current favours the states that scatter least, and the bands change within kT of the Fermi level. With only the temperature and the phonons' excitation changed, as in Ziman's formula, it rises by 0.366% per K at 300 K, and falls to 6.02 μΩ cm at 77 K, where that formula errs high. Half of the resistivity at 77 K comes from phonons under 11.9 meV.", "The mean free path, weighted by the current, is 7.55 nm. A square wire 8 nm wide along c, the best of three directions at right angles, would have 54.2 μΩ cm, if its walls scatter every electron diffusely. Wires in other directions may differ: in our two tests on cubic metals, they gave up to 7% more in NiAl, and about twice as much in ReO₃.", "By Drude's formula, the resistivity is scaled from the plasma energy on the Fermi surface's mesh to the converged one. The mean free path isn't scaled, and its change with the mesh isn't given. With an eighth of the points on the mesh for the Fermi surface, the resistivity comes out 3% lower, and changes by up to 4% along single directions, and the wire's differs by 1%. The full mesh's density of states is within 3% of the converged one. The phonons' own mesh wasn't refined. At q = (0.5, 0, 0.5) in the reciprocal axes of the cell that is given, where a distortion would double the primitive cell, the phonons are merely interpolated, so an instability there could be missed.", "Spin fluctuations are left out, and if they are strong here they would add to the resistivity. r²SCAN treats the f electrons of Ce as ordinary band electrons, which is wrong where they are nearly localised. Their repulsion, which is left out, makes them heavier and scatters the carriers, so the real resistivity may be several times higher. Spin–orbit coupling is left out, which may matter with Ce.", "The remaining notes are on the crystal's structure and ground state.", "The magnetic order is undecided, since the lowest states are too close to rank with confidence."]}, "run_times": {"this_property": ["r²SCAN single point, 2 runs (5 atoms): 5 s (128 k-points) and 8 s (864 k-points) on 4 vCPUs (Intel Xeon).", "r²SCAN relaxation (5 atoms, 400 k-points, 5 steps): 11 s on 4 vCPUs (Intel Xeon).", "r²SCAN DFPT electron–phonon coupling with its ground state, Boltzmann resistivity and Eliashberg equations (5 atoms, 432 k-points, 16-point q-mesh, 8,192-point fine k- and q-mesh): 1.7 h on 16 vCPUs (Intel Xeon).", "Together these used 28 vCPU-hours."]}}